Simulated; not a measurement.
{"formula": "GaSb", "space_group": "F-43m", "property": "the elastic constants, and the bulk, shear and Young's moduli", "method": {"name": "small strains, starting from the crystal as relaxed in PBEsol", "program": "our DFT code", "run_in": "PBEsol", "as_run": ["Our DFT code strained the relaxed crystal, in PBEsol."], "in_general": "The cell is strained slightly along each independent direction, its atoms are relaxed, and the elastic constants are read from the stresses, in the ground state's own method and magnetic order. The moduli are Hill's means for a dense polycrystal at 0 K. They say how a perfect crystal gives at first, and nothing of when it yields or breaks. Our DFT code, VASP or ABINIT gives the forces and stresses, and our own scripts fit the constants to them. Outside our DFT code they also relax the atoms, and they correct VASP's stress for its cutoff."}, "notes": ["Our DFT code strained the relaxed crystal, in PBEsol."], "values": {"bulk_modulus_in_GPa": 52, "shear_modulus_in_GPa": 31, "Young's_modulus_in_GPa": 78}, "structure": {"cell": {"a": 6.111}, "sites": [["Ga", "4a", 0, 0, 0], ["Sb", "4c", 0.25, 0.25, 0.25]], "relaxed_in": "PBEsol", "starting_structure": "a calculated one from the Materials Project"}, "notes_on_the_results": {"notes": ["Elastic constants in GPa (atoms relaxed under strains of about 2%): C₁₁ = 80.8, C₁₂ = 37.0, C₄₄ = 39.9.", "A polycrystal, by Hill's mean: bulk modulus 51.6 GPa, shear modulus 31.4 GPa, Young's modulus 78.2 GPa, Poisson's ratio 0.25."]}, "run_times": {"this_calculation": ["Our DFT code, PBEsol relaxation in a fixed cell for the elastic constants, 2 runs (2 atoms, 19×19×19 k-mesh, 3 steps): 18 to 19 s each on 16 vCPUs (Intel Xeon)."]}}